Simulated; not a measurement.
{"series": "On fluorinated α-Al₂O₃(0001), with 10.2 F per nm², SiCl₄ hands one Cl after another to one Al atom", "what_changes": "the number that the atom has already", "about": "These values are gathered from the members' own records, and the series may have further members that aren't given here. A pair of members is compared in the methods that have both. The methods disagree on it if two put it in opposite orders, each by more than any stated margin, and it's otherwise too close to tell if one is within that margin. Signs are counted likewise. A percentage is null where the mean size is within the margin. Agreement between methods doesn't show that they're right.", "quantities": [{"quantity": "the adsorption energy, in eV", "methods_and_checks": ["A model of a step in thermal atomic layer etching. Materials and reagents are varied systematically, so this pair needn't be a known or workable etch. A star marks what is bound to the surface. Each gas is the one written molecule, though some would condense or form dimers, as those of Al and Ga do strongly. Plane-wave PAW DFT on slabs in the DFT code, with no zero-point terms. A learned potential proposed the structures, r²SCAN+rVV10 converged them, and any other method is a single point on those. This sort missed our check against the temperatures at which chlorosilanes begin to exchange Cl for F on fluoride powders, which tests only an order. Over 14 cases, the path's highest point over the free reagent in r²SCAN+rVV10 put 16 of 22 like pairs (73%) in the measured order, where the mark was 75% and chance gives 50%. No other reagent or sort of surface was tested. Si(CH₃)₄, which doesn't react, lay above SiCl₄ on 5 of the 5 fluorides that have both values, where the mark was 5 of 6. No single step's measured barrier was found. RPBE has no dispersion term, so can put a state that dispersion binds, as it does a large adsorbed molecule, far too high. The methods' agreement is therefore also counted without it. A search with twice the effort and another seed led DFT to a highest saddle or a product over 0.1 eV lower in 8 of 28 repeated cases (by up to 1.19 eV), and to another sort of outcome in 3. On bare oxides alone, it found a lower one in 4 of 7. "], "members": [{"member": "0", "note": "F* + SiCl₄ → Cl* + SiFCl₃. It's on the prepared surface, which can rebuild to a lower form. Its own record lists a doubt.", "r²SCAN+rVV10": -0.39, "HSE06-D3(BJ)": -0.42, "rev-vdW-DF2": -0.24, "RPBE": 0.46, "ωB97M-V": -0.4}, {"member": "1", "note": "F* + SiCl₄ → Cl* + SiFCl₃. Its own record lists a doubt.", "r²SCAN+rVV10": -0.39, "HSE06-D3(BJ)": -0.43, "rev-vdW-DF2": -0.25, "RPBE": 0.43, "ωB97M-V": -0.4}], "agreement": {"margin": 0.03, "all methods but RPBE": {"on_each_member's_sign": {"agree": 2, "disagree": 0}, "on_each_pair's_order": {"agree": 0, "disagree": 0, "too_close_to_tell": 1}}, "all methods": {"on_each_member's_sign": {"agree": 0, "disagree": 2}, "on_each_pair's_order": {"agree": 0, "disagree": 0, "too_close_to_tell": 1}}, "HSE06-D3(BJ) against r²SCAN+rVV10": {"on_each_member's_sign": {"agree": 2, "disagree": 0}, "on_each_pair's_order": {"agree": 0, "disagree": 0, "too_close_to_tell": 1}, "mean_difference": -0.035, "mean_absolute_difference_as_percent_of_the_mean_size": 9.0, "mean_absolute_difference_in_changes_between_members_as_percent_of_their_mean_size": null}, "rev-vdW-DF2 against r²SCAN+rVV10": {"on_each_member's_sign": {"agree": 2, "disagree": 0}, "on_each_pair's_order": {"agree": 0, "disagree": 0, "too_close_to_tell": 1}, "mean_difference": 0.145, "mean_absolute_difference_as_percent_of_the_mean_size": 37.2, "mean_absolute_difference_in_changes_between_members_as_percent_of_their_mean_size": null}, "ωB97M-V against r²SCAN+rVV10": {"on_each_member's_sign": {"agree": 2, "disagree": 0}, "on_each_pair's_order": {"agree": 0, "disagree": 0, "too_close_to_tell": 1}, "mean_difference": -0.01, "mean_absolute_difference_as_percent_of_the_mean_size": 2.6, "mean_absolute_difference_in_changes_between_members_as_percent_of_their_mean_size": null}, "RPBE against r²SCAN+rVV10": {"on_each_member's_sign": {"agree": 0, "disagree": 2}, "on_each_pair's_order": {"agree": 0, "disagree": 0, "too_close_to_tell": 1}, "mean_difference": 0.835, "mean_absolute_difference_as_percent_of_the_mean_size": 214.1, "mean_absolute_difference_in_changes_between_members_as_percent_of_their_mean_size": null}}}, {"quantity": "the reaction energy, in eV", "methods_and_checks": ["A model of a step in thermal atomic layer etching. Materials and reagents are varied systematically, so this pair needn't be a known or workable etch. A star marks what is bound to the surface. Each gas is the one written molecule, though some would condense or form dimers, as those of Al and Ga do strongly. Plane-wave PAW DFT on slabs in the DFT code, with no zero-point terms. A learned potential proposed the structures, r²SCAN+rVV10 converged them, and any other method is a single point on those. This sort missed our check against the temperatures at which chlorosilanes begin to exchange Cl for F on fluoride powders, which tests only an order. Over 14 cases, the path's highest point over the free reagent in r²SCAN+rVV10 put 16 of 22 like pairs (73%) in the measured order, where the mark was 75% and chance gives 50%. No other reagent or sort of surface was tested. Si(CH₃)₄, which doesn't react, lay above SiCl₄ on 5 of the 5 fluorides that have both values, where the mark was 5 of 6. No single step's measured barrier was found. RPBE has no dispersion term, so can put a state that dispersion binds, as it does a large adsorbed molecule, far too high. The methods' agreement is therefore also counted without it. A search with twice the effort and another seed led DFT to a highest saddle or a product over 0.1 eV lower in 8 of 28 repeated cases (by up to 1.19 eV), and to another sort of outcome in 3. On bare oxides alone, it found a lower one in 4 of 7. "], "members": [{"member": "0", "note": "F* + SiCl₄ → Cl* + SiFCl₃. It's on the prepared surface, which can rebuild to a lower form. Its own record lists a doubt.", "r²SCAN+rVV10": -0.34, "HSE06-D3(BJ)": -0.35, "rev-vdW-DF2": -0.27, "RPBE": -0.21, "ωB97M-V": -0.35}, {"member": "1", "note": "F* + SiCl₄ → Cl* + SiFCl₃. The forms with several ligands are from one search alone. The surface after is in the lowest form that was found with the ligand on that atom, and not the path's own. Its own record lists a doubt. ", "r²SCAN+rVV10": 0.75, "rev-vdW-DF2": 0.77, "RPBE": 0.98, "HSE06-D3(BJ)": 0.61, "ωB97M-V": 0.71}], "agreement": {"margin": 0.03, "all methods but RPBE": {"on_each_member's_sign": {"agree": 2, "disagree": 0}, "on_each_pair's_order": {"agree": 1, "disagree": 0}}, "all methods": {"on_each_member's_sign": {"agree": 2, "disagree": 0}, "on_each_pair's_order": {"agree": 1, "disagree": 0}}, "HSE06-D3(BJ) against r²SCAN+rVV10": {"on_each_member's_sign": {"agree": 2, "disagree": 0}, "on_each_pair's_order": {"agree": 1, "disagree": 0}, "mean_difference": -0.075, "mean_absolute_difference_as_percent_of_the_mean_size": 13.8, "mean_absolute_difference_in_changes_between_members_as_percent_of_their_mean_size": 11.9}, "rev-vdW-DF2 against r²SCAN+rVV10": {"on_each_member's_sign": {"agree": 2, "disagree": 0}, "on_each_pair's_order": {"agree": 1, "disagree": 0}, "mean_difference": 0.045, "mean_absolute_difference_as_percent_of_the_mean_size": 8.3, "mean_absolute_difference_in_changes_between_members_as_percent_of_their_mean_size": 4.6}, "ωB97M-V against r²SCAN+rVV10": {"on_each_member's_sign": {"agree": 2, "disagree": 0}, "on_each_pair's_order": {"agree": 1, "disagree": 0}, "mean_difference": -0.025, "mean_absolute_difference_as_percent_of_the_mean_size": 4.6, "mean_absolute_difference_in_changes_between_members_as_percent_of_their_mean_size": 2.8}, "RPBE against r²SCAN+rVV10": {"on_each_member's_sign": {"agree": 2, "disagree": 0}, "on_each_pair's_order": {"agree": 1, "disagree": 0}, "mean_difference": 0.18, "mean_absolute_difference_as_percent_of_the_mean_size": 33.0, "mean_absolute_difference_in_changes_between_members_as_percent_of_their_mean_size": 9.2}}}]}